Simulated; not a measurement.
{"formula": "Na3Pu2SbTe6", "space_group": "C2/m", "property": "Bader charges", "method": {"name": "r²SCAN+rVV10, with Bader's analysis of the density", "program": "our DFT code", "known_error": "In our tests on over 100 crystals, our DFT code's and VASP's mean charges of an element differed by 0.01 e in the median, and by about 0.3 e at most, in perchlorates, where our DFT code's match a calculation with all the electrons."}, "notes": ["A Bader charge is not an oxidation state: in a salt it's usually smaller, and in an alloy it also counts how the atoms share the space.", "Our own script averages the atoms' charges, and gives any maximum of the density on a bond between two like atoms of a non-metal or metalloid to those atoms.", "The values leave out spin–orbit coupling.", "The remaining notes are on the crystal's structure and ground state.", "A partly filled 5f shell has several states in r²SCAN, and a calculation can end in one that is up to 0.1 eV per atom above the lowest, with another gap and another ranking of the magnetic orders.", "Spin–orbit coupling, which is left out, splits the 5f bands of plutonium, and may change the band gap markedly.", "With moments on an open 5f shell, the gap in r²SCAN+rVV10 was typically one to two thirds of HSE06's in our tests, both without spin–orbit coupling, which may narrow them.", "r²SCAN+rVV10 can choose the wrong magnetic order, or give one to a crystal that really has none."], "caution": "The crystal's structure or ground state is in some doubt; see the notes after the results.", "values": {"mean_charges_e": {"Na": 0.85, "Pu": 1.6, "Sb": 0.75, "Te": -1.08}, "mean_basin_volumes_Å3": {"Na": 10.2, "Pu": 23.4, "Sb": 24.9, "Te": 47.1}}, "structure": {"cell": {"a": 7.773, "b": 13.451, "c": 7.801, "beta": 109.34}, "sites": [["Na", "2a", 0, 0, 0], ["Na", "4g", 0, 0.3349, 0], ["Pu", "4h", 0, 0.1668, 0.5], ["Sb", "2d", 0, 0.5, 0.5], ["Te", "4i", 0.2517, 0, 0.7363], ["Te", "8j", 0.243, 0.3366, 0.7376]], "relaxed_in": "r²SCAN+rVV10", "starting_structure": "a calculated one from the Alexandria database"}, "ground_state": {"method": "r²SCAN+rVV10", "program": "our DFT code", "energy_above_hull_meV_per_atom": 2, "magnetic_order": "ferrimagnetic"}, "notes_on_the_results": {"notes": ["The remaining notes are on the crystal's structure and ground state.", "The ground state's moments on plutonium are the spins alone, without the orbital moments that spin–orbit coupling brings. The real moments on plutonium, and their order, may be quite different, or they may vanish.", "Its opposed Pu moments are equal, as in an antiferromagnet, and it counts as ferrimagnetic only because the cell that was calculated lacks the symmetry that relates their sites in the structure that is given.", "In its magnetic order, a distortion shifts atoms by up to 0.03 Å, which is averaged out in the structure that is given."]}, "run_times": {"this_property": ["Our DFT code, r²SCAN+rVV10 single point with Bader charges, with its SCF unconverged (48 atoms, 36 k-points, spin-polarised): 43 min on 16 vCPUs (Intel Xeon).", "Our DFT code, r²SCAN+rVV10 single point with Bader charges (48 atoms, 36 k-points, spin-polarised): 53 min on 32 vCPUs (Intel Xeon).", "Together these used 40 vCPU-hours."]}}